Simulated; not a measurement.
{"formula": "VSbO5", "space_group": "C2/c", "property": "surface energy and band edges", "of": {"face": "(1 1 -1)", "termination": "half a plane of Sb, with O at 0.85 Å beneath it as cut"}, "method": {"name": "r²SCAN on a slab, with HSE06 for the band edges that are marked so", "program": "dft", "known_error": "In our tests on ten faces, ionisation energies were on average 0.4 eV off in HSE06 and 0.8 in r²SCAN, and up to 1.1 and 1.7 too low (MgO), and seven faces' affinities 0.3 and 0.4 eV off on average, and up to 0.9 and 1.2; the surface energy is untested."}, "notes": ["The band edges are the crystal's own, and leave out the face's states in the gap.", "The cut leaves half of one plane on each side, and a face that ends in a whole plane can have very different values.", "The cut breaks 7.3 Sb–O (1.92 to 2.00 Å) bonds per nm², for the two new faces together.", "The slab is bare and stoichiometric. A learned potential (PET-OMat) chose its cut and starting positions, from which r²SCAN relaxed it, with its middle held. A reconstruction may have been missed.", "The values leave out spin–orbit coupling.", "The remaining notes are on the crystal's structure and ground state.", "In our tests on thirteen oxides of pentavalent V, the gap in r²SCAN was from 13% narrower than the measured one to 30% wider, and more often wider."], "caution": "Some of these results are doubtful; see the notes after them.", "structure": {"cell": {"a": 7.085, "b": 8.637, "c": 7.204, "beta": 113.9}, "sites": [["V", "4e", 0, 0.3366, 0.25], ["Sb", "4a", 0, 0, 0], ["O", "4e", 0, 0.9219, 0.25], ["O", "8f", 0.0769, 0.2147, 0.1091], ["O", "8f", 0.202, 0.4481, 0.406]], "relaxed_in": "r²SCAN", "starting_structure": "a calculated one, made by putting other elements into a structure from the Materials Project or the Crystallography Open Database and relaxing it with the learned potential PET-OMat", "slab": {"atoms": 140, "thickness_A": 24.6, "surface_cell": {"a": 7.79, "b": 11.17, "gamma": 109.8}}}, "values": {"surface_energy_J_per_m2": 0.99, "ionisation_energy_eV": 7.31, "electron_affinity_eV": 4.95, "ionisation_energy_hse06_eV": 8.13, "electron_affinity_hse06_eV": 4.64, "gap_at_face_eV": 1.88, "filled_surface_states_above_valence_top_eV": 0.48, "tensile_surface_stress_averaged_over_directions_N_per_m": -0.1, "outer_atoms_move_out_from_slab_middle_A": {"Sb": -0.02}}, "ground_state": {"method": "r²SCAN", "program": "dft", "energy_above_hull_meV_per_atom": 0, "magnetic_order": "none"}, "notes_on_the_results": {"notes": ["Relaxing forms new O–O bonds of 1.51 Å.", "Another cut of this face, which the learned potential puts about as low or lower, wasn't calculated to the end or failed a check."]}, "run_times": {"this_property": ["The learned potential PET-OMat, first guess at the structure, which DFT may not use (14 atoms): 11 s on 4 vCPUs (AMD EPYC).", "The learned potential PET-OMat, screening and relaxations of candidate slabs, 3 runs (at most 128 atoms): from 2.0 min (1 face) to 20 min (13 faces) on 16 vCPUs (AMD EPYC), summing to 26 min.", "r²SCAN relaxation in a fixed cell, 6 runs (cell with vacuum): from 28 s (42 atoms, 9 k-points, 9 steps) to 3.0 min (84 atoms, 6 k-points, 21 steps) on 16 vCPUs, summing to 7.2 min.", "r²SCAN single point, 14 runs: from 6 s (28 atoms, 30 k-points) to 9.8 min (140 atoms, 35 k-points, cell with vacuum) on 16 vCPUs (AMD EPYC), summing to 20 min.", "r²SCAN single point, 5 runs: from 9 s (14 atoms, 60 k-points) to 29 s (56 atoms, 4 k-points, cell with vacuum) on 4 vCPUs (AMD EPYC), summing to 84 s.", "r²SCAN single point with band energies, 3 runs (cell with vacuum): from 35 s (42 atoms, 12 k-points, bands at 29 k-points) to 2.3 min (140 atoms, 6 k-points, bands at 17 k-points) on 16 vCPUs, summing to 3.8 min.", "r²SCAN single point with band energies, 2 runs (14 atoms, bands at 1 k-point): 7 s (45 k-points) and 8 s (48 k-points) on 4 vCPUs (AMD EPYC).", "HSE06 single point with band energies (14 atoms, 48 k-points, bands at 1 k-point): 16 s on 16 vCPUs (AMD EPYC).", "HSE06 single point, 3 runs (cell with vacuum): from 33 s (28 atoms, 6 k-points) to 2.6 min (84 atoms, 4 k-points) on 16 vCPUs (AMD EPYC), summing to 4.4 min.", "Together these used 17 vCPU-hours.", "These runs were for 5 cuts of its faces together."]}}